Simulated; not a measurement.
{"formula": "Pd3P2S8", "space_group": "P-3m1", "property": "doping limits", "method": {"name": "r²SCAN+rVV10 supercells of the charged native defects, at one k-point, corrected for their size, and set against HSE06's band edges", "program": "VASP 6.6.1, with our DFT code for the band edges and the permittivity, and pydefect 0.10.1 for the correction", "known_error": "Where two crystals' limits differed by 0.75 eV or more, the one with the lower value had reached the higher measured carrier density in 26 of 26 p-type pairs, mostly against three oxides, and 36 of 47 n-type ones, and in wide gaps the limits can be too hopeful by 0.7 eV or more."}, "notes": ["The limits are from vacancies of Pd, P and S; the vacancy of a whole PS₄ ion; interstitial Pd, P and S; the antisites S on Pd, S on P, Pd on S, P on Pd, Pd on P and P on S. Net charges are in brackets, with any spin. With its electrons paired, each is taken at its usual charges, or, if it has none, at growing charges of both signs, up to one that is too great for it, and beyond 4 only as far as its ions' full charges lead. Unpaired electrons are tried where one of those states has a level for them. A listed state needn't be the defect's stable one anywhere in the gap, and at a high charge may include carriers that the host traps beside it. No molecular ion was calculated as an interstitial. The supercell has 52 atoms, and its images lie 10.0 Å apart. There, at one mean-value k-point, away from Γ, VASP relaxed 65 defect structures with PBEsol, and then, with r²SCAN+rVV10, each defect's best at each charge that it held. A relaxation stops, often at its first step in the second functional, once it is predicted to gain under 4 meV more in the first or 8 meV in the second, and that gain is counted. One that runs out of steps may have up to 50 meV left. The size correction (after Kumagai and Oba) uses a static permittivity of 6.9 to 8.1 by axis.", "A limit is the Fermi level at which the first of these native defects costs nothing, and says nothing of whether a dopant dissolves or is shallow.", "The remaining notes are on the crystal's structure and ground state.", "The gap in r²SCAN+rVV10 is typically 20 to 30% too narrow, by our tests."], "values": {"host_band_gap_eV": 2.6, "p_type_limit_above_valence_band_eV": null, "n_type_limit_below_conduction_band_eV": 0.22, "growth_for_these_limits": "the best for each doping"}, "structure": {"cell": {"a": 6.882, "c": 7.242}, "sites": [["Pd", "3e", 0.5, 0, 0], ["P", "2d", "1/3", "2/3", 0.3333], ["S", "2d", "1/3", "2/3", 0.5972], ["S", "6i", 0.1794, 0.8206, 0.1872]], "relaxed_in": "r²SCAN+rVV10", "starting_structure": "a measured one from the Crystallography Open Database"}, "ground_state": {"method": "r²SCAN+rVV10", "program": "our DFT code", "energy_above_hull_meV_per_atom": 0, "magnetic_order": "none"}, "notes_on_the_results": {"notes": ["Aligned by the mean electrostatic potential, HSE06's valence-band top lies 0.57 eV below r²SCAN+rVV10's, and its conduction-band bottom 0.36 eV above r²SCAN+rVV10's, whose gap is 1.67 eV with the supercell's settings. In compounds of Pd, HSE06's gap may err either way, and the limits with it, which we haven't checked. The chemical potentials are bounded by the crystal's competing phases, calculated in our DFT code with r²SCAN+rVV10 at 0 K. Any lower form of its own formula is ignored.", "p-type limit: not settled, since the whole cell rearranged around one form of interstitial Pd (2+) and P on Pd (3+), which might pin first. The structures that did settle put it at −0.46 eV or more, counted from the valence-band top into the gap. Only with the Fermi level at that value would interstitial P (3+) cost nothing. This is with chemical potentials, counted from the elements at 0 K, of −1.03 eV for Pd, −0.91 eV for P and 0.00 eV for S, in equilibrium with elemental S and solid PdS₂ from the Materials Project.", "In that growth, with the Fermi level at the valence-band top, the formation energies, in the order in which the donors would pin it, are 1.39 eV for interstitial P (3+), 0.80 eV for S on Pd (+, spin 1/2), 1.68 eV for interstitial P (2+, spin 1/2), 1.70 eV for Pd on S (2+), 1.85 eV for the S vacancy (2+), 0.93 eV for S on P (+), 1.01 eV for P on Pd (+), 2.07 eV for interstitial Pd (2+), 4.56 eV for the PS₄ vacancy (3+), 1.58 eV for Pd on S (+, spin 1/2), 2.07 eV for interstitial Pd (+, spin 1/2), 2.07 eV for the S vacancy (+, spin 1/2) and 5.00 eV for the PS₄ vacancy (2+, spin 1/2). Where a defect costs more at a greater charge, by these energies it never takes that charge with the Fermi level in the gap. Interstitial P (3+) has 3 S at 2.24 to 2.28 Å.", "n-type limit: 0.22 eV, counted from the conduction-band bottom into the gap. With the Fermi level there, the Pd vacancy (2−) costs nothing. By HSE06's edges that is too near the edge to tell whether n-type doping is hindered. This is in the growth that favours n-type doping most, with chemical potentials, counted from the elements at 0 K, of −0.75 eV for Pd, −0.58 eV for P and −0.19 eV for S, in equilibrium with solid PdPS from the Materials Project and solid PdS from the Materials Project.", "In that growth, with the Fermi level at the conduction-band bottom, the formation energies, in the order in which the acceptors would pin it, are −0.45 eV for the Pd vacancy (2−), 0.33 eV for P on S (−), 0.34 eV for the Pd vacancy (−, spin 1/2), 1.32 eV for interstitial S (2−), 2.18 eV for Pd on P (2−, spin 1/2), 1.11 eV for the S vacancy (−, spin 1/2), 1.13 eV for interstitial S (−, spin 1/2), 3.43 eV for Pd on P (3−), 5.86 eV for the P vacancy (5−), 4.78 eV for the P vacancy (4−, spin 1/2) and 1.97 eV for Pd on S (−, spin 1/2). Where a defect costs more at a greater charge, by these energies it never takes that charge with the Fermi level in the gap. Around the Pd vacancy (2−), its 4 nearest S (at first 2.35 Å away) move about 0.2 Å outwards.", "Interstitial P (5+), interstitial P (4+), S on Pd (2+), Pd on S (4+), Pd on S (3+), P on Pd (3+) and P on Pd (2+) are left out, since each doesn't hold that charge here, and takes electrons from the valence band or from distant atoms. The S vacancy (2−), S on Pd (2−), S on Pd (−), Pd on S (2−), Pd on S (4−) and Pd on S (3−) are left out, since each doesn't hold that charge here, and gives electrons to the conduction band or to distant atoms. Whether a defect holds a charge was tested only in PBEsol or r²SCAN, so a state that is left out might be held with the Fermi level between r²SCAN's band edge and HSE06's. The n-type limit lies beyond r²SCAN's own band edge, so such a state could pin the Fermi level sooner. A hole or an electron in a wide orbital that is made of a band's own states is taken to move with that band's edge from r²SCAN to HSE06. The formation energies above include that change, which is 0.36 eV for the S vacancy (−, spin 1/2), 0.36 eV for Pd on S (−, spin 1/2) and 0.72 eV for Pd on P (3−)."]}, "run_times": {"this_property": ["Our DFT code, r²SCAN single point, 2 runs (13 atoms): 10 s (48 k-points) and 12 s (144 k-points) on 4 vCPUs (AMD EPYC).", "Our DFT code, r²SCAN single point with band energies, 3 runs (13 atoms): from 9 s (48 k-points, bands at 19 k-points) to 13 s (48 k-points, bands at 40 k-points) on 4 vCPUs (AMD EPYC), summing to 33 s.", "Our DFT code, HSE06 single point (13 atoms, 48 k-points): 34 s on 16 vCPUs (AMD EPYC).", "Our DFT code, r²SCAN DFPT Γ-point phonons, permittivity and Born charges with their ground state (13 atoms, 4×4×4 k-mesh, further k-points of its own for the field's response): 40 s on 16 vCPUs (AMD EPYC).", "pydefect, finite-size charge corrections, 91 runs: 2 to 4 s each on 4 vCPUs, summing to 3.4 min.", "Its runs, timed or not, include those on the perfect crystal, and any on an element, but not those behind its hull of competing phases."]}}